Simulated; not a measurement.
{"formula": "LaIrIn2", "space_group": "Cmcm", "property": "dilute substitutional solute", "of": {"solute": "Sr"}, "method": {"name": "r²SCAN supercell, relaxed in a fixed cell and corrected for its strain", "program": "dft", "known_error": "In pure non-magnetic metals, plain r²SCAN missed 22 measured heats of solution by 0.13 eV on average and up to 0.5, 32 changes of volume by 0.6 Å³ and up to 3.8, with transition metals' the worst, and 18 bindings with a vacancy by 0.07 eV and up to 0.2, and all three heats at saturation were 0.3 to 0.7 eV too high; no compound was checked."}, "notes": ["One atom of Sr took the place of one of La or In or Ir in a supercell of 48 atoms that repeats every 10.3 Å, and the atoms were relaxed in the fixed cell. Each of three unlike sites was calculated.", "The values leave out spin–orbit coupling."], "values": {"replaces": "La", "heat_of_solution_from_its_element_eV": -0.95, "chemical_potential_of_the_replaced_atom_for_that_heat_from_its_element_eV": -1.57, "heat_of_solution_at_saturation_eV": 0.14, "change_of_volume_Å3_per_solute_atom": 1.3}, "structure": {"cell": {"a": 4.465, "b": 10.285, "c": 8.14}, "sites": [["La", "4c", 0, 0.0648, 0.25], ["Ir", "4c", 0, 0.7865, 0.25], ["In", "8f", 0, 0.3504, 0.051]], "relaxed_in": "r²SCAN", "starting_structure": "a calculated one from the Materials Project"}, "ground_state": {"method": "r²SCAN", "program": "dft", "energy_above_hull_meV_per_atom": 0, "magnetic_order": "none"}, "notes_on_the_results": {"notes": ["Its heat of solution on La is −0.95 eV, counted from fcc Sr (space group Fm-3m, ferromagnetic in r²SCAN, unlike the real metal; the moments lower that metal by about 8 meV per Sr atom), so dissolving it gives off heat. That is for the growth of the host that favours the solute most, with a chemical potential, counted from the element at 0 K, of −1.57 eV for La, in equilibrium with solid La₅Ir₆In₁₁ (structure by analogy) and solid LaIrIn₄ from Alexandria. The heat would be 0.67 eV on In and 3.10 eV on Ir, in the growth that favours each. So those differences needn't be site preferences. The Sr prefers the site of La to that of In by 1.78 eV where the host is grown poorest in La, the site of La to that of In by 1.46 eV where it is poorest in In, and the site of La to that of In by 1.52 eV where it is poorest in Ir. At saturation the heat on La is 0.14 eV, with chemical potentials, counted from the elements at 0 K, of −0.94 eV for Sr and −1.42 eV for La, in equilibrium with solid La₅Ir₆In₁₁ (structure by analogy), solid SrIn₂ from the Materials Project and solid LaIr₂ from the Materials Project. That heat depends on how stable solid La₅Ir₆In₁₁ really is, for which only a predicted structure was used. The higher the heat at saturation, the less dissolves.", "With the Sr on La, relaxing moves the nearest atoms: 3 Ir by 0.05 to 0.18 Å outwards; 6 In by 0.01 Å inwards on average. The Sr ends 0.03 Å off the site, and as nearest neighbours has 3 Ir at 3.01 to 3.26 Å and 10 In at 3.34 to 3.50 Å. By the cell's stress and the host's bulk modulus, each atom of Sr would swell the crystal by 1.3 Å³, or 6% of a mean atom's volume. This state has no moments, and no run started with one on the solute.", "On In the Sr would change the volume by +12.2 Å³, and has 3 Ir at 2.97 Å, 4 In at 3.19 to 3.24 Å and 1 La at 3.39 Å. On Ir it would change the volume by +27.2 Å³, and has 6 In at 3.04 to 3.11 Å and 3 La at 3.14 to 3.37 Å.", "No site between the atoms was calculated. Each cell was relaxed again after the Sr had been pushed 0.3 Å off its place, so that no symmetry could hold it. That gained no more than 0.02 eV. A lower form may still have been missed. Zero-point motion and the entropy of vibrations are left out."]}, "run_times": {"this_property": ["Choice of a supercell: 4 s on 16 vCPUs (AMD EPYC).", "r²SCAN single point, 11 runs: from 38 s (8 atoms, 864 k-points) to 4.7 min (48 atoms, 144 k-points) on 16 vCPUs (AMD EPYC), summing to 18 min.", "r²SCAN relaxation in a fixed cell, 10 runs (48 atoms, 16 k-points): from 34 s (4 steps) to 2.0 min (8 steps) on 16 vCPUs (AMD EPYC), summing to 11 min.", "Together these used 7.8 vCPU-hours.", "Its runs, timed or not, include those on the perfect crystal, but not any shared ones behind its elements' energies and its competing phases."]}}